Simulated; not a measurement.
{"formula": "MnO2", "space_group": "I4/m", "property": "infrared spectrum", "method": {"name": "r²SCAN+U (U = 1.7 eV on Mn), from the harmonic vibrations at Γ and the Born charges, with those charges from Berry phases, and with the electronic permittivity in HSE06", "program": "dft", "known_error": "In our tests of r²SCAN on 200 measured infrared and Raman lines of 41 crystals, half of the frequencies were within 1.6% and nine in ten within 7%, soft ones worst, but no intensity was compared with a measurement; none of those tests was on a magnet."}, "notes": ["In our tests HSE06's electronic permittivity was 5% below the measured one in MnO, and 7 to 25% below PBEsol+U's in four oxides.", "By symmetry, the optical modes are 6Ag + 6Bg + 3Eg, seen in Raman spectra alone; 2Au + 5Eu, seen in infrared spectra alone; and 3Bu, seen in neither.", "Only a few kinds of bond are examined in naming a mode's motion, so it may also stretch others.", "The lines are at their harmonic, transverse frequencies. Stability away from Γ wasn't calculated. Intensities are areas, averaged over directions and for a mole of the formula as it's written. A relative one has the largest as 100, and is null where symmetry forbids the line. Brackets give the direction of the field that is absorbed. Only the main shares of the kinetic energy are given.", "The remaining notes are on the crystal's structure and ground state.", "In our tests on oxides, the gap in r²SCAN with a U missed measured ones by 0.5 eV on average, and was about as often too wide as too narrow.", "r²SCAN+U can choose the wrong magnetic order, or give one to a crystal that really has none."], "caution": "Some of these results are doubtful; see the notes after them.", "structure": {"cell": {"a": 9.717, "c": 2.863}, "sites": [["Mn", "8h", 0.1513, 0.3323, 0], ["O", "8h", 0.0426, 0.6624, 0], ["O", "8h", 0.2966, 0.6555, 0]], "relaxed_in": "r²SCAN+U (U = 1.7 eV on Mn)", "starting_structure": "a calculated one from the Materials Project"}, "values": {"infrared_active_lines": 7, "strongest_line_cm-1": 529, "its_intensity_km_per_mol": 1184, "total_intensity_km_per_mol": 3464, "highest_polar_longitudinal_frequency_cm-1": 812, "lines": [{"frequency_cm-1": 170, "symmetry": "Bu", "relative_intensity": null, "raman_active": false, "kinetic_energy": "Mn 74%, O 26%"}, {"frequency_cm-1": 175, "symmetry": "Bg", "relative_intensity": null, "raman_active": true, "kinetic_energy": "O 80%, Mn 20%"}, {"frequency_cm-1": 193, "symmetry": "Ag", "relative_intensity": null, "raman_active": true, "kinetic_energy": "Mn 81%, O 19%"}, {"frequency_cm-1": 230, "symmetry": "Eg", "relative_intensity": null, "raman_active": true, "kinetic_energy": "Mn 82%, O 18%"}, {"frequency_cm-1": 254, "symmetry": "Eu (⊥ c)", "relative_intensity": 2, "raman_active": false, "kinetic_energy": "Mn 53%, O 47%"}, {"frequency_cm-1": 302, "symmetry": "Bg", "relative_intensity": null, "raman_active": true, "kinetic_energy": "Mn 67%, O 33%"}, {"frequency_cm-1": 324, "symmetry": "Eu (⊥ c)", "relative_intensity": 7, "raman_active": false, "kinetic_energy": "O 78%, Mn 22%"}, {"frequency_cm-1": 351, "symmetry": "Ag", "relative_intensity": null, "raman_active": true, "kinetic_energy": "O 75%, Mn 25%"}, {"frequency_cm-1": 400, "symmetry": "Bg", "relative_intensity": null, "raman_active": true, "kinetic_energy": "Mn 82%, O 18%"}, {"frequency_cm-1": 419, "symmetry": "Ag", "relative_intensity": null, "raman_active": true, "kinetic_energy": "O 50%, Mn 50%"}, {"frequency_cm-1": 477, "symmetry": "Bu", "relative_intensity": null, "raman_active": false, "kinetic_energy": "O 75%, Mn 25%", "motion": "stretches Mn–O"}, {"frequency_cm-1": 489, "symmetry": "Au (∥ c)", "relative_intensity": 81, "raman_active": false, "kinetic_energy": "O 75%, Mn 25%", "motion": "stretches Mn–O"}, {"frequency_cm-1": 510, "symmetry": "Eg", "relative_intensity": null, "raman_active": true, "kinetic_energy": "O 87%", "motion": "stretches Mn–O"}, {"frequency_cm-1": 524, "symmetry": "Au (∥ c)", "relative_intensity": 45, "raman_active": false, "kinetic_energy": "O 88%", "motion": "stretches Mn–O"}, {"frequency_cm-1": 529, "symmetry": "Eu (⊥ c)", "relative_intensity": 100, "raman_active": false, "kinetic_energy": "O 73%, Mn 27%", "motion": "stretches Mn–O"}, {"frequency_cm-1": 544, "symmetry": "Ag", "relative_intensity": null, "raman_active": true, "kinetic_energy": "O 85%, Mn 15%"}, {"frequency_cm-1": 544, "symmetry": "Eg", "relative_intensity": null, "raman_active": true, "kinetic_energy": "O 96%", "motion": "stretches Mn–O"}, {"frequency_cm-1": 546, "symmetry": "Bu", "relative_intensity": null, "raman_active": false, "kinetic_energy": "O 98%", "motion": "stretches Mn–O"}, {"frequency_cm-1": 549, "symmetry": "Bg", "relative_intensity": null, "raman_active": true, "kinetic_energy": "O 92%", "motion": "stretches Mn–O"}, {"frequency_cm-1": 595, "symmetry": "Bg", "relative_intensity": null, "raman_active": true, "kinetic_energy": "O 90%"}, {"frequency_cm-1": 608, "symmetry": "Eu (⊥ c)", "relative_intensity": 23, "raman_active": false, "kinetic_energy": "O 73%, Mn 27%", "motion": "stretches Mn–O"}, {"frequency_cm-1": 611, "symmetry": "Ag", "relative_intensity": null, "raman_active": true, "kinetic_energy": "O 79%, Mn 21%"}, {"frequency_cm-1": 681, "symmetry": "Ag", "relative_intensity": null, "raman_active": true, "kinetic_energy": "O 93%", "motion": "stretches Mn–O"}, {"frequency_cm-1": 731, "symmetry": "Eu (⊥ c)", "relative_intensity": 35, "raman_active": false, "kinetic_energy": "O 92%", "motion": "stretches Mn–O"}, {"frequency_cm-1": 809, "symmetry": "Bg", "relative_intensity": null, "raman_active": true, "kinetic_energy": "O 86%", "motion": "stretches Mn–O"}]}, "ground_state": {"method": "r²SCAN+U", "program": "dft", "energy_above_hull_meV_per_atom": 8, "magnetic_order": "antiferromagnetic"}, "notes_on_the_results": {"notes": ["The second strongest line, at 489 cm⁻¹, is 81% as strong as the strongest, so a small error could make them change places.", "The Born charges, as means over directions and each element's atoms, are 4.45 for Mn and −2.22 for O. A line's dipole needn't follow from the mean Born charges, since their principal values run from 2.52 to 5.55 for Mn and from −3.96 to −0.67 for O.", "The remaining notes are on the crystal's structure and ground state.", "The crystal lies 8 meV per atom above another structure of this formula, a measured one (COD 1514234) in space group P4_2/mnm."]}, "run_times": {"this_property": ["r²SCAN+U finite-difference Γ-point phonons with their ground state (12 atoms, 135 k-points, spin-polarised): 6.6 min on 16 vCPUs (Intel Xeon).", "r²SCAN+U single point with Berry-phase polarisation, 13 runs (12 atoms, 10×10×10 k-mesh, spin-polarised): 28 s to 2.4 min each on 16 vCPUs, summing to 13 min.", "HSE06 single point (12 atoms, 48 k-points, spin-polarised): 14 s on 16 vCPUs (AMD EPYC).", "HSE06 DFPT permittivity and Born charges with their ground state (12 atoms, 48 k-points, further k-points of its own for the field's response, spin-polarised): 6.2 min on 16 vCPUs (Intel Xeon).", "Together these used 6.9 vCPU-hours."]}}